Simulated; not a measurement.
{"formula": "Rb2Li2ZrO4", "space_group": "C2/m", "property": "relaxed structure and formation energy", "method": {"name": "r²SCAN", "program": "dft", "known_error": "On oxides and halides in our tests, it missed measured formation enthalpies by 0.07 eV per atom and volumes by 1% on average. Its competing phases and elements may have used any of our builds. Put on one zero, their energies agreed within 0.13 meV per atom in nine of ten, but about one magnetic run in fifty ended in another state."}, "notes": ["A learned potential took the relaxation's first steps, and DFT finished it. No distortion of lower symmetry was looked for, except any that an order of spins or orbitals brings, so the crystal may be unstable against one.", "The hull is built from a list of measured and predicted phases of these elements, in the same method. Most of those were relaxed by a learned potential and then loosely by DFT, which in a few left the potential's cell as it was.", "In our tests the cohesive energies of 22 transition metals missed by 0.4 eV per atom on average, and a compound carries its elements' errors in proportion.", "A label such as O1 counts that element's sites, in the structure's order.", "The formation energy is relative to bcc Rb, bcc Li, ω-Zr (lower in r²SCAN than its usual form) and O₂ molecules.", "Our list of phases has no other structure of this formula, so none was compared.", "The gap in r²SCAN is typically 20 to 30% too narrow, by our tests."], "structure": {"cell": {"a": 12.209, "b": 3.336, "c": 6.493, "beta": 109.39}, "sites": [["Rb", "4i", 0.1418, 0, 0.5661], ["Li", "4i", 0.3187, 0, 0.0171], ["Zr", "2a", 0, 0, 0], ["O", "4i", 0.1828, 0, 0.1246], ["O", "4i", 0.483, 0, 0.2006]], "relaxed_in": "r²SCAN", "before_relaxation": {"source": "a calculated one from the Alexandria database", "space_group": "C2/m", "cell": {"a": 12.387, "b": 3.384, "c": 6.593, "beta": 109.65}, "sites": [["Rb", "4i", 0.1416, 0, 0.5673], ["Li", "4i", 0.3193, 0, 0.0164], ["Zr", "2a", 0, 0, 0], ["O", "4i", 0.1829, 0, 0.1258], ["O", "4i", 0.4837, 0, 0.2006]]}}, "values": {"formation_energy_eV_per_atom": -2.423, "energy_above_hull_meV_per_atom": 18, "cohesive_energy_eV_per_atom": 4.83, "band_gap_eV": 4.09, "gap_is_direct": false, "least_direct_gap_eV": 4.26, "density_g_per_cm3": 4.53, "volume_Å3_per_atom": 13.86, "magnetic_order": "none", "dimensions_of_bonding": 3, "is_polar": false, "nearest_neighbours_Å": {"Li–O": 1.9, "Zr–O": 2.11, "Rb–O": 2.92}, "neighbours": {"Rb": "7 O at 2.92 to 3.07 Å and 3 Li (1 at 3.01 and 2 at 3.08 Å) [1 more O at 3.49 Å]", "Li": "4 O (2 at 1.90, 1 at 1.96 and 1 at 2.00 Å) [LiO₄ tetrahedron, angles 98 to 126°]", "Zr": "6 O (2 at 2.11 and 4 at 2.17 Å) [ZrO₆ octahedron, angles 79 to 101°]", "O1": "3 Li (2 at 1.90 and 1 at 2.00 Å), 1 Zr at 2.11 Å and 3 Rb (2 at 2.92 and 1 at 3.07 Å)", "O2": "1 Li at 1.96 Å, 2 Zr at 2.17 Å and 4 Rb (2 at 2.99 and 2 at 3.02 Å)"}, "shortest_distances_of_other_pairs_Å": {"Li–Li": 2.32, "Li–Zr": 2.8, "Rb–Rb": 3.28, "Zr–Zr": 3.34, "Rb–Zr": 3.5}, "lowest_mixture_of_other_formulas": [{"formula": "Rb2Li14Zr3O14", "space_group": "Immm", "share_of_atoms": 0.524, "formation_energy_eV_per_atom": -2.492, "structure_is_by_analogy": true}, {"formula": "Rb4ZrO4", "space_group": "P-1", "share_of_atoms": 0.286, "formation_energy_eV_per_atom": -2.2, "structure_is_from": "OQMD"}, {"formula": "Rb2ZrO3", "space_group": "Cmc2_1", "share_of_atoms": 0.191, "formation_energy_eV_per_atom": -2.665, "structure_is_from": "the Materials Project"}], "energy_above_that_mixture_meV_per_atom": 18}, "notes_on_the_results": {"notes": ["Through its 4 O, Li shares edges with 2 Li and 2 Zr, and corners with 2 Li (Li–O–Li 123°) and 1 Zr. Through its 6 O, Zr shares edges with 4 Li and 2 Zr, and corners with 2 Li. That count leaves out Rb.", "No moments survive from a start with parallel spins.", "The band gap is indirect, from the zone-boundary point k = (1, 0, −0.5) to the zone-boundary point k = (1, 0, 0). The least direct gap lies at the zone-boundary point k = (1, 0, 0). Here k is in the reciprocal axes of the conventional cell."]}, "run_times": {"relaxation_and_ground_state": ["The learned potential PET-MAD, first guess at the structure, which DFT may not use (9 atoms): 16 s on 4 vCPUs (AMD EPYC).", "r²SCAN single point, 2 runs (9 atoms): 12 s (80 k-points, spin-polarised) and 23 s (360 k-points) on 4 vCPUs (Intel Xeon).", "r²SCAN relaxation (9 atoms, 80 k-points, 5 steps): 15 s on 4 vCPUs (Intel Xeon).", "r²SCAN single point with band energies, 3 runs (9 atoms, 80 k-points): from 10 s (bands at 21 k-points) to 25 s (bands at 143 k-points) on 4 vCPUs (Intel Xeon), summing to 49 s.", "Together these used 7.7 vCPU-minutes."]}}